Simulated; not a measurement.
{"formula": "CuGaO2", "space_group": "Pna2_1", "property": "band gap", "method": {"name": "HSE06, without phonons or spin–orbit coupling, but for the values that name the coupling", "program": "dft", "known_error": "In our tests on 80 compounds of Cu or Ag, HSE06 missed the measured gap by 0.35 eV on average, and was usually too narrow."}, "notes": ["Coordinates of k are in the reciprocal axes of the conventional cell.", "The remaining notes are on the crystal's structure and ground state.", "r²SCAN binds monovalent Cu in oxides too weakly against divalent Cu and the metal, by about 0.1 eV for each Cu atom in our test against measurement. So it makes Cu₂O unstable against CuO and Cu, though the real one is stable."], "structure": {"cell": {"a": 5.501, "b": 6.617, "c": 5.239}, "sites": [["Cu", "4a", 0.0133, 0.1206, 0], ["Ga", "4a", 0.0801, 0.623, -0.0388], ["O", "4a", 0.0585, 0.6029, 0.6082], ["O", "4a", 0.0998, 0.1545, 0.566]], "relaxed_in": "r²SCAN", "starting_structure": "a calculated one from the Materials Project"}, "values": {"band_gap_eV": 1.56, "gap_type": "indirect", "valence_top_at": "zone-boundary point k = (0.5, 0.5, 0.5)", "conduction_bottom_at": "Γ", "least_direct_gap_eV": 1.75, "least_direct_gap_at": "Γ", "band_gap_with_spin_orbit_eV": 1.54}, "measured": ["The measured optical gap is 1.47 eV, at an unstated temperature, by diffuse reflectance, on a powder, taken here to be of the form with space group Pna2_1 (quoted by Omata et al., Science and Technology of Advanced Materials, 2015).", "A measured optical gap includes the effect of vibrations, which usually narrow it, by as much as 1 eV in the widest gaps. The exciton's binding lowers it too, and only some calculations include that. It can lie above a calculated one where the gap is indirect or forbidden, or where it is read from a Tauc plot, which depends on the kind of transition that is assumed.", "Measured: band gap 1.47 eV (powder, diffuse reflectance absorption edge)."], "ground_state": {"method": "r²SCAN", "program": "dft", "energy_above_hull_meV_per_atom": 174, "band_gap_eV": 0.55, "magnetic_order": "none"}, "notes_on_the_results": {"notes": ["The gap with spin–orbit coupling is HSE06's, less the 0.02 eV that the coupling takes from the gap in r²SCAN on this structure.", "The remaining notes are on the crystal's structure and ground state.", "The crystal lies 174 meV per atom above another structure of this formula, one from the Materials Project in space group R-3m."]}, "run_times": {"this_property": ["HSE06 single point (16 atoms, 72 k-points): 1.7 min on 16 vCPUs (AMD EPYC).", "r²SCAN+SOC single point with band energies (16 atoms, 72 k-points, with a search for the band edges): 9.1 min on 16 vCPUs (AMD EPYC).", "Together these used 2.9 vCPU-hours.", "Of these, the runs added for a study of the band edges with spin–orbit coupling used 2.4 vCPU-hours."]}}